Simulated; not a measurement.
{"formula": "SrC8", "space_group": "P6/mmm", "property": "Bader charges", "method": {"name": "r²SCAN, with Bader's analysis of the density", "program": "our DFT code", "known_error": "In our tests on over 100 crystals, our DFT code's and VASP's mean charges of an element differed by 0.01 e in the median, and by about 0.3 e at most, in perchlorates, where our DFT code's match a calculation with all the electrons."}, "notes": ["Sites are numbered by element in the order of the structure's list, and are given only where an element's atoms differ by 0.05 e or more.", "A Bader charge is not an oxidation state: in a salt it's usually smaller, and in an alloy it also counts how the atoms share the space.", "Our own script averages the atoms' charges, and gives any maximum of the density on a bond between two like atoms of a non-metal or metalloid to those atoms.", "Electrons between the atoms, as in an electride, count as an atom's unless the density has a maximum there."], "structure": {"cell": {"a": 4.977, "c": 4.859}, "sites": [["Sr", "1a", 0, 0, 0], ["C", "2d", "1/3", "2/3", 0.5], ["C", "6m", 0.1672, 0.3344, 0.5]], "relaxed_in": "r²SCAN", "starting_structure": "a calculated one, made by putting other elements into a structure from the Materials Project or the Crystallography Open Database and relaxing it with the learned potential PET-OMat"}, "values": {"mean_charges_e": {"Sr": 1.4, "C": -0.17}, "charges_of_unlike_sites_e": {"C1": -0.1, "C2": -0.2}, "mean_basin_volumes_Å3": {"Sr": 23.9, "C": 10.0}}, "ground_state": {"method": "r²SCAN", "program": "our DFT code", "energy_above_hull_meV_per_atom": 7, "magnetic_order": "none"}, "notes_on_the_results": {"notes": ["The remaining notes are on the crystal's structure and ground state.", "Another structure of this formula, one from OQMD in space group Fddd, lies 5 meV per atom below the crystal."]}, "run_times": {"this_property": ["Our DFT code, r²SCAN single point with Bader charges (9 atoms, 10×10×10 k-mesh): 13 s on 4 vCPUs (AMD EPYC)."]}}